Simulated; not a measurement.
{"formula": "ThRu4Sb12", "space_group": "Im-3", "property": "Mössbauer parameters", "of": {"nucleus": "99Ru"}, "method": {"name": "r²SCAN", "program": "dft", "known_error": "In our tests its isomer shifts missed 11 measured ones by 0.06 mm/s on average, of a range of 1.9."}, "notes": ["The parameters are for atoms at rest. Velocities are for the γ ray of 89.4 keV. The coupling is eQVzz, for the excited level's tabulated quadrupole moment Q of +231 mb (Stone, IAEA, INDC(NDS)-0833, 2021).", "The isomer shift is against Ru metal, from the density at the nucleus by a straight line that is fitted to the measured shifts of 11 sites. Four of those are complex ions, which we calculated in salts of our own choice. We haven't compared this nucleus's calculated couplings with measured ones.", "Spin–orbit coupling is left out, which can move the gradients at and beside Th and Sb. In our tests it moved some heavy elements' by next to nothing, and Bi's in Bi₂Se₃ by over half."], "caution": "The crystal's structure or ground state is in some doubt; see the notes after the results.", "values": {"sites": {"Ru": {"isomer_shift_mm_per_s": -0.5, "quadrupole_coupling_mm_per_s": 0.38, "Vzz_1e21_V_per_m2": 4.92, "asymmetry": 0, "Vzz_axis": "along ⟨111⟩"}}}, "structure": {"cell": {"a": 9.317}, "sites": [["Th", "2a", 0, 0, 0], ["Ru", "8c", 0.25, 0.25, 0.25], ["Sb", "24g", 0, 0.1573, 0.339]], "relaxed_in": "r²SCAN", "starting_structure": "a calculated one from the Alexandria database"}, "ground_state": {"method": "r²SCAN", "program": "dft", "energy_above_hull_meV_per_atom": 0, "magnetic_order": "none"}, "notes_on_the_results": {"notes": ["By Löwdin's projections, Ru's d orbitals hold 7.63 electrons, and dxy + dx²−y² − (dxz + dyz)/2 − dz² is +0.05, with z along the axis of Vzz. These counts move charge from anions to cations, so they compare only between sites with like neighbours, and to about 0.03 electron. A positive imbalance makes Vzz more positive, but uneven p orbitals, which aren't counted, often outweigh it.", "The remaining notes are on the crystal's structure and ground state.", "In r²SCAN, a gap as narrow as this crystal's is often half the real one, or less."]}, "run_times": {"this_property": ["r²SCAN single point with electric field gradients (17 atoms, 5×5×5 k-mesh): 31 s on 4 vCPUs (Intel Xeon).", "r²SCAN single point (17 atoms, 5×5×5 k-mesh): 50 s on 4 vCPUs (Intel Xeon).", "Together these used 5.4 vCPU-minutes."]}}